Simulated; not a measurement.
{"formula": "Sr3Al4", "space_group": "Cmcm", "property": "orbital make-up of the electronic states", "method": {"name": "r²SCAN, with Löwdin's projections of the states", "program": "our DFT code", "known_error": "In our tests on 61 crystals, our DFT code and VASP agreed within 0.05 eV on a centre and 1 point on a share nine times in ten, but another choice of orbitals often changes a share by 10 to 60% of itself, and typically moves a centre by 0.1 eV, or by 0.3 for an early metal's d and 0.7 for a metal's p."}, "notes": ["Our DFT code projects the states on free atoms' orbitals, made orthogonal by Löwdin's method, and our own script averages over energy, so counts and shares are approximate.", "A shell's centre is the mean energy of the middle 80% of its filled states, over all its element's atoms, and its marks are the means around their 10% and 90% points. Its count includes its share of the bonds, so a formally empty shell has one too.", "Energies are from the Fermi level, and states are counted down to −17 eV. A shell may have gaps between its marks, so its centre is a mean and needn't be a level. Weight in a distant band can pull a mark far out, and the centre too.", "Densities of states are of both spins, and are converged to about 5%, except beside narrow peaks and in dips. Those at the Fermi level are averaged over about 0.1 eV, so beside a steep edge they take in its tail.", "The rest of the states lies in shells that aren't named, such as most elements' outer s, or in no orbital, as between the atoms. Most metals' empty p shells aren't projected on, so their neighbours' counts and shares take in part of that weight.", "The empty d shell of Sr is projected on for the shares, and not for the counts.", "The d shell of Sr is wide enough to take in part of the neighbours' states, so its weight at the Fermi level can be too high."], "values": {"filled_shells": {"Al 3p": {"electrons_per_atom": 2.7, "centre_eV": -1.96, "lower_mark_eV": -5.3, "upper_mark_eV": -0.3}}, "states_at_the_fermi_level_per_eV_per_atom": 0.6, "mean_states_per_eV_per_atom_in_ranges_from_the_fermi_level": {"−1.5 to 0 eV": 0.59, "−0.3 to 0 eV": 0.77, "0 to 0.3 eV": 0.66, "0 to 1.5 eV": 0.61}, "shares_at_the_fermi_level_percent": {"Al 3p": 49, "Sr 4d": 41, "the rest": 10}, "states_at_the_fermi_level_per_eV_per_atom_of_its_element": {"Sr 4d": 0.58, "Al 3p": 0.51}}, "structure": {"cell": {"a": 4.556, "b": 12.024, "c": 14.92}, "sites": [["Sr", "4c", 0, 0.0223, 0.25], ["Sr", "8f", 0, 0.2746, 0.6018], ["Al", "4a", 0, 0, 0], ["Al", "4c", 0, 0.3207, 0.25], ["Al", "8f", 0, 0.4355, 0.0883]], "relaxed_in": "r²SCAN", "starting_structure": "a calculated one from the Alexandria database"}, "ground_state": {"method": "r²SCAN", "program": "our DFT code", "energy_above_hull_meV_per_atom": 87, "magnetic_order": "none"}, "notes_on_the_results": {"notes": ["Within 1.5 eV of the Fermi level the density of states, per eV and atom and averaged over about 0.1 eV, is highest (0.80) at −0.15 eV. Within 1.5 eV of the Fermi level it is lowest (0.43) at +0.75 eV.", "The remaining notes are on the crystal's structure and ground state.", "Another structure of this formula, one from Alexandria in space group Immm, lies 39 meV per atom below the crystal."]}, "run_times": {"this_property": ["Our DFT code, r²SCAN single point with density of states, 2 runs (14 atoms, 192 k-points, 1,280-point k-mesh for the density of states): 32 to 33 s each on 16 vCPUs (AMD EPYC).", "Of these, the runs added for the analysis of the shells (methods run: r²SCAN) used 8.5 vCPU-minutes.", "Of these, the runs added for the analysis of the Fermi level (methods run: r²SCAN) used 8.8 vCPU-minutes.", "A calculation may also rest on runs that weren't added for it."]}}